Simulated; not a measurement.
{"formula": "Sr8BiSb3I4", "space_group": "R-3m", "property": "Mössbauer parameters", "of": {"nucleus": "121Sb"}, "method": {"name": "r²SCAN+rVV10", "program": "dft", "known_error": "In our tests its isomer shifts missed 16 measured ones by 0.5 mm/s on average, and its quadrupole couplings missed 83 measured ones of various elements, three of them Sb's, by 10% in the median."}, "notes": ["The parameters are for atoms at rest. Velocities are for the γ ray of 37.13 keV. The coupling is eQVzz, for the ground level's tabulated quadrupole moment Q of −543 mb (Stone, IAEA, INDC(NDS)-0833, 2021).", "The isomer shift is against InSb, from the density at the nucleus by a straight line that is fitted to the measured shifts of 16 sites. In our tests that line put InSb itself at +0.47 mm/s, and not at zero. How well it ranks similar crystals hasn't been tested.", "Spin–orbit coupling is left out, which can move the gradients at and beside Bi, Sb and I. In our tests it moved some heavy elements' by next to nothing, and Bi's in Bi₂Se₃ by over half.", "The remaining notes are on the crystal's structure and ground state.", "Without spin–orbit coupling, the gap in r²SCAN+rVV10 of a compound of Pb, Bi or Po can be far wider than the real one, as it is in PbTe and Bi₂Te₃.", "With spin–orbit coupling a gap in r²SCAN+rVV10 is usually too narrow, so it needn't be nearer the real one than the gap without."], "values": {"sites": {"Sb": {"isomer_shift_mm_per_s": 1.54, "quadrupole_coupling_mm_per_s": -2.51, "Vzz_1e21_V_per_m2": 5.73, "asymmetry": 0.1, "Vzz_axis": "along c"}}}, "structure": {"cell": {"a": 9.688, "c": 23.343}, "sites": [["Sr", "6c", 0, 0, 0.2624], ["Sr", "18h", 0.1655, 0.8345, 0.5954], ["Bi", "3a", 0, 0, 0], ["Sb", "9e", 0.5, 0, 0], ["I", "3b", 0, 0, 0.5], ["I", "9d", 0.5, 0, 0.5]], "relaxed_in": "r²SCAN+rVV10", "starting_structure": "a calculated one from the Alexandria database"}, "ground_state": {"method": "r²SCAN+rVV10", "program": "dft", "energy_above_hull_meV_per_atom": 11, "magnetic_order": "none"}, "notes_on_the_results": {"notes": ["By Löwdin's projections, Sb's valence shell holds 1.47 s and 4.14 p electrons, of which the p orbital along the axis of Vzz holds 1.39 electrons, and the two across it 1.38 each on average. These counts move charge from anions to cations, so they compare only between sites with like neighbours, and to about 0.03 electron. In our tests an imbalance of under 0.2 electron followed the gradient poorly. In a few test crystals an s electron was worth about −19 mm/s of shift, and a p electron +1."]}, "run_times": {"this_property": ["r²SCAN+rVV10 single point with electric field gradients (16 atoms, 4×4×4 k-mesh): 40 s on 4 vCPUs (Intel Xeon).", "r²SCAN+rVV10 single point (16 atoms, 4×4×4 k-mesh): 2.2 min on 4 vCPUs (Intel Xeon).", "Together these used 11 vCPU-minutes."]}}